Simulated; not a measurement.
{"formula": "NbPt5Cu", "space_group": "P4/mmm", "property": "electric field gradients and quadrupole couplings", "method": {"name": "r²SCAN", "program": "dft", "known_error": "These runs use's own PAW data, which differ from the ground state's."}, "notes": ["The gradients are for atoms at rest. Vzz is the tensor's principal value of largest size. A coupling is the size of eQVzz/h, for the isotope's tabulated quadrupole moment Q (Stone, IAEA, INDC(NDS)-0833, 2021). A site's number counts its element's sites in the structure's order.", "Spin–orbit coupling is left out, which can move the gradients at and beside Pt. In our tests it moved some heavy elements' by next to nothing, and Bi's in Bi₂Se₃ by over half."], "caution": "Some of these results are doubtful; see the notes after them.", "structure": {"cell": {"a": 3.97, "c": 6.964}, "sites": [["Nb", "1a", 0, 0, 0], ["Pt", "1c", 0.5, 0.5, 0], ["Pt", "4i", 0, 0.5, 0.2746], ["Cu", "1d", 0.5, 0.5, 0.5]], "relaxed_in": "r²SCAN", "starting_structure": "a calculated one from the Alexandria database"}, "values": {"sites": {"Nb": {"Vzz_1e21_V_per_m2": -2.95, "asymmetry": 0.0, "isotope": "93Nb", "quadrupole_coupling_size_MHz": 22.8, "highest_NQR_line_MHz": 3.8}, "Pt1": {"Vzz_1e21_V_per_m2": -11.2, "asymmetry": 0.0, "Vzz_axis": "along c"}, "Pt2": {"Vzz_1e21_V_per_m2": -10.5, "asymmetry": 0.65, "Vzz_axis": "at right angles to c"}, "Cu": {"Vzz_1e21_V_per_m2": 0.94, "asymmetry": 0.0, "isotope": "63Cu", "quadrupole_coupling_size_MHz": 5.01, "highest_NQR_line_MHz": 2.51}}}, "ground_state": {"method": "r²SCAN", "program": "dft", "energy_above_hull_meV_per_atom": 77, "magnetic_order": "none"}, "notes_on_the_results": {"notes": ["By Löwdin's projections in the DFT code, Pt1's d orbitals hold 8.92 electrons, and dxy + dx²−y² − (dxz + dyz)/2 − dz² is −0.02, with z along the axis of Vzz; Pt2's d orbitals hold 8.96 electrons, and dxy + dx²−y² − (dxz + dyz)/2 − dz² is +0.03, with z along the axis of Vzz. These counts move charge from anions to cations, so they compare only between sites with like neighbours, and to about 0.03 electron. A positive imbalance makes Vzz more positive, but uneven p orbitals, which aren't counted, often outweigh it.", "The gradient at Pt1 and Pt2 is what is left of large parts that cancel.", "At Nb and Cu, a coarser mesh of k-points may change the gradient by up to a quarter, or by 0.04 × 10²¹ V/m² where it is small.", "We haven't compared a gradient at Pt1 and Pt2 with measurement, so the known error doesn't cover it."]}, "run_times": {"this_property": ["r²SCAN single point with electric field gradients (7 atoms, 3,584 k-points): 41 s on 4 vCPUs (Intel Xeon).", "r²SCAN single point with electric field gradients on a coarser k-mesh as a check (7 atoms, 1,690 k-points): 66 s on 4 vCPUs (Intel Xeon).", "r²SCAN single point (7 atoms, 810 k-points): 25 s on 4 vCPUs (Intel Xeon).", "Together these used 8.8 vCPU-minutes."]}}